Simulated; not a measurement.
{"formula": "Ag2V3TeS6", "space_group": "Amm2", "property": "altermagnetism and spin splitting", "method": {"name": "r²SCAN", "program": "dft", "known_error": "Its classing of a given order agreed with a second analysis for all 137 antiferromagnets in our tests, so it is as sure as the calculated order and structure."}, "notes": ["The values leave out spin–orbit coupling.", "The remaining notes are on the crystal's structure and ground state.", "Without a U, r²SCAN can turn an insulating sulfide or selenide with moments into a metal, as r²SCAN did GaV₄S₈ in our tests, though most such metals had no gap in HSE06 either."], "caution": "The crystal's structure or ground state is in some doubt; see the notes after the results.", "structure": {"cell": {"a": 8.027, "b": 9.622, "c": 5.583}, "sites": [["Ag", "4d", 0, 0.1693, 0], ["V", "2b", 0.5, 0, 0.1785], ["V", "4e", 0.5, 0.1698, 0.6939], ["Te", "2a", 0, 0, 0.5242], ["S", "4c", 0.3281, 0, 0.5224], ["S", "8f", 0.3174, 0.1676, 0.0219]], "relaxed_in": "r²SCAN", "starting_structure": "a measured one from the Crystallography Open Database"}, "values": {"is_altermagnet": false, "largest_spin_moment_within_a_sphere_μB": 0.73}, "ground_state": {"method": "r²SCAN", "program": "dft", "energy_above_hull_meV_per_atom": 0, "magnetic_order": "antiferromagnetic"}, "notes_on_the_results": {"notes": ["In the calculated order, spins are opposed in all of the V1–V2 pairs at 3.16 Å and in none at 3.18 Å. An element's sites are numbered as they come in the structure. The real crystal's pattern can be another.", "It isn't an altermagnet, since a translation takes one spin's atoms to the other's, which makes the two spins' bands the same at every k-point. None of the orders that were searched is one.", "The remaining notes are on the crystal's structure and ground state.", "The crystal's relaxation began in space group P-62m with 12 atoms in the primitive cell, and didn't keep that symmetry.", "DFT often gives a metal weak moments that the real one lacks, so this one's may not be real.", "The ground state's Fermi level lies about 0.3 eV below a gap of about 0.6 eV, with 2 holes between them for every 24 atoms."]}}